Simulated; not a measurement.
{"formula": "Cs4Pa3US12", "space_group": "Im-3m", "property": "relaxed structure and formation energy", "method": {"name": "r²SCAN+rVV10", "program": "dft", "known_error": "On compounds of Pa to Cm in our tests, with or without rVV10, it missed over 50 measured formation enthalpies by 0.07 to 0.08 eV per atom and 147 volumes by 2.2% on average. Its competing phases and elements may have used any of our builds. Put on one zero, their energies agreed within 0.13 meV per atom in nine of ten, but about one magnetic run in fifty ended in another state."}, "notes": ["A learned potential took the relaxation's first steps, and DFT finished it. No distortion of lower symmetry was looked for, except any that an order of spins or orbitals brings, so the crystal may be unstable against one.", "The values with spin–orbit coupling rest on a further run, with no atom moved and the spins started along c. All the others leave it out. With Pa to Cm we haven't tested the coupling's effect on the formation energy against measurement, and it can differ much between functionals and between programs.", "The hull is built from a list of measured and predicted phases of these elements, in the same method. Most of those were relaxed by a learned potential and then loosely by DFT, which in a few left the potential's cell as it was.", "In our tests the cohesive energies of Th to Cm missed by up to 1 eV per atom.", "A label such as S1 counts that element's sites, in the structure's order.", "The formation energy is relative to bcc Cs, tetragonal Pa, α-U and orthorhombic S₈.", "Our list of phases has no other structure of this formula, so none was compared.", "Few compounds of Pa have been made, so a missing competing phase is likelier than usual.", "A partly filled 5f shell has several states in r²SCAN, and a calculation can end in one that is up to 0.1 eV per atom above the lowest, with another gap and another ranking of the magnetic orders.", "The moments on uranium are the spins alone, without the orbital moment, which opposes the spin and is usually as large or larger. The real moments on uranium, and their order, may be quite different, or they may vanish.", "Protactinium and uranium have no stable isotopes, so this crystal is radioactive.", "Whether the band gap is direct is left open, since the calculated cell, of 40 atoms, is nearly 8 copies of a smaller one, whose bands it folds together. r²SCAN puts the filled 5f levels of uranium too high and the empty ones too low, so the real gap may be much wider than r²SCAN's.", "With spin–orbit coupling a gap in r²SCAN+rVV10 is usually too narrow, so it needn't be nearer the real one than the gap without.", "r²SCAN+rVV10 can choose the wrong magnetic order, or give one to a crystal that really has none."], "caution": "Some of these results are doubtful; see the notes after them.", "values": {"formation_energy_eV_per_atom": -1.802, "energy_above_hull_meV_per_atom": 0, "cohesive_energy_eV_per_atom": 5.13, "band_gap_eV": 1.11, "density_g_per_cm3": 5.28, "volume_Å3_per_atom": 29.03, "magnetic_order": "antiferromagnetic", "kind_of_order_is_decided_in_this_method": true, "net_moment_μB_per_formula_unit": 0.0, "formation_energy_with_spin_orbit_eV_per_atom": -1.813, "band_gap_with_spin_orbit_eV": 0.92, "dimensions_of_bonding": 3, "is_polar": false, "nearest_neighbours_Å": {"U–S": 2.62, "Pa–S": 2.63, "Cs–S": 3.72}, "neighbours": {"Cs": "12 S at 3.72 Å [CsS₁₂ cuboctahedron]", "Pa": "6 S (4 at 2.63 and 2 at 2.64 Å) [PaS₆ octahedron]", "U": "6 S at 2.62 Å [US₆ octahedron]", "S1": "2 Pa at 2.63 Å (180° apart) and 4 Cs at 3.72 Å", "S2": "1 U at 2.62 Å, 1 Pa at 2.64 Å and 4 Cs at 3.72 Å"}, "lowest_mixture_of_other_formulas": [{"formula": "CsPaS3", "space_group": "Pm-3m", "share_of_atoms": 0.75, "formation_energy_eV_per_atom": -1.846, "structure_is_from": "Alexandria"}, {"formula": "Cs4U3S10", "space_group": "I4/mmm", "share_of_atoms": 0.17, "formation_energy_eV_per_atom": -1.594, "structure_is_from": "Alexandria"}, {"formula": "CsU2S5", "space_group": "Immm", "share_of_atoms": 0.08, "formation_energy_eV_per_atom": -1.702, "structure_is_from": "Alexandria"}], "energy_above_that_mixture_meV_per_atom": -10}, "structure": {"cell": {"a": 10.511}, "sites": [["Cs", "8c", 0.25, 0.25, 0.25], ["Pa", "6b", 0, 0.5, 0.5], ["U", "2a", 0, 0, 0], ["S", "12d", 0.25, 0, 0.5], ["S", "12e", 0.2491, 0, 0]], "relaxed_in": "r²SCAN+rVV10", "before_relaxation": {"source": "a calculated one from the Alexandria database", "space_group": "Im-3m", "cell": {"a": 10.591}, "sites": [["Cs", "8c", 0.25, 0.25, 0.25], ["Pa", "6b", 0, 0.5, 0.5], ["U", "2a", 0, 0, 0], ["S", "12d", 0.25, 0, 0.5], ["S", "12e", 0.2493, 0, 0]]}}, "notes_on_the_results": {"notes": ["Through its 6 S, Pa shares corners with 4 Pa (Pa–S–Pa 180°) and 2 U. Through its 6 S, U shares corners with 6 Pa. That count leaves out Cs.", "Spin–orbit coupling changes the gap by at most a third, and on average narrows the direct gaps by under a third of the least one, so the bands are taken not to be inverted by it. Its band edges weren't searched for again with spin–orbit coupling, so its gap with that may be too wide."]}, "run_times": {"relaxation_and_ground_state": ["The learned potential PET-OMat, first guess at the structure, which DFT may not use (20 atoms): 8 s on 4 vCPUs (AMD EPYC).", "r²SCAN+rVV10 single point, 4 runs (20 atoms): from 27 s (3×3×3 k-mesh, light settings) to 46 s (16 k-points, spin-polarised, light settings) on 4 vCPUs (Intel Xeon), summing to 2.5 min.", "r²SCAN+rVV10 single point, 4 runs (spin-polarised): from 10 s (20 atoms, 4×4×4 k-mesh) to 53 s (40 atoms, 32 k-points) on 16 vCPUs (Intel Xeon), summing to 1.9 min.", "r²SCAN+rVV10 relaxation (20 atoms, 3×3×3 k-mesh, spin-polarised, 4 steps): 92 s on 16 vCPUs (Intel Xeon).", "r²SCAN+rVV10 single point (40 atoms, 32 k-points, spin-polarised): 12 min on 16 vCPUs (AMD EPYC).", "r²SCAN+rVV10 single point with band energies, 3 runs (40 atoms, spin-polarised): from 60 s (8 k-points, bands at 9 k-points) to 2.5 min (32 k-points, bands at 23 k-points) on 16 vCPUs (Intel Xeon), summing to 4.8 min.", "r²SCAN+rVV10+SOC single point with band energies (40 atoms, 8 k-points, bands at 9 k-points): 2.5 min on 16 vCPUs (Intel Xeon).", "Together these used 6.2 vCPU-hours."]}}